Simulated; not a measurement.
{"formula": "InSn2Se3", "space_group": "Immm", "property": "orbital make-up of the electronic states", "method": {"name": "r²SCAN+rVV10, with Löwdin's projections of the states", "program": "our DFT code", "known_error": "In our tests on 61 crystals, our DFT code and VASP agreed within 0.05 eV on a centre and 1 point on a share nine times in ten, but another choice of orbitals often changes a share by 10 to 60% of itself, and typically moves a centre by 0.1 eV, or by 0.3 for an early metal's d and 0.7 for a metal's p."}, "notes": ["Our DFT code projects the states on free atoms' orbitals, made orthogonal by Löwdin's method, and our own script averages over energy, so counts and shares are approximate.", "A shell's centre is the mean energy of the middle 80% of its filled states, over all its element's atoms, and its marks are the means around their 10% and 90% points. Its count includes its share of the bonds, so a formally empty shell has one too.", "Energies are from the Fermi level, and states are counted down to −17 eV. A shell may have gaps between its marks, so its centre is a mean and needn't be a level. Weight in a distant band can pull a mark far out, and the centre too.", "Densities of states are of both spins, and are converged to about 5%, except beside narrow peaks and in dips. Those at the Fermi level are averaged over about 0.1 eV, so beside a steep edge they take in its tail.", "The rest of the states lies in shells that aren't named, such as most elements' outer s, or in no orbital, as between the atoms.", "These states are calculated without spin–orbit coupling, which would split In 5p, Se 4p and Sn 5p."], "values": {"filled_shells": {"In 5s": {"electrons_per_atom": 1.5, "centre_eV": -4.4, "lower_mark_eV": -8.2, "upper_mark_eV": -0.3}, "In 5p": {"electrons_per_atom": 1.4, "centre_eV": null, "lower_mark_eV": null, "upper_mark_eV": -1.5}, "Sn 5s": {"electrons_per_atom": 1.9, "centre_eV": -6.22, "lower_mark_eV": -9.1, "upper_mark_eV": -1.1}, "Sn 5p": {"electrons_per_atom": 1.8, "centre_eV": null, "lower_mark_eV": null, "upper_mark_eV": -1.3}, "Se 4p": {"electrons_per_atom": 4.5, "centre_eV": -3.55, "lower_mark_eV": -6.8, "upper_mark_eV": -1.4}}, "states_at_the_fermi_level_per_eV_per_atom": 0.23, "mean_states_per_eV_per_atom_in_ranges_from_the_fermi_level": {"−1.5 to 0 eV": 0.36, "−0.3 to 0 eV": 0.29, "0 to 0.3 eV": 0.26, "0 to 1.5 eV": 0.24}, "shares_at_the_fermi_level_percent": {"Se 4p": 35, "In 5s": 28, "Sn 5p": 17, "In 5p": 7, "Sn 5s": 6, "the rest": 7}, "states_at_the_fermi_level_per_eV_per_atom_of_its_element": {"In 5s": 0.39, "In 5p": 0.096, "Sn 5s": 0.043, "Sn 5p": 0.12, "Se 4p": 0.16}}, "structure": {"cell": {"a": 4.202, "b": 5.906, "c": 12.655}, "sites": [["In", "2a", 0, 0, 0], ["Sn", "4i", 0, 0, 0.3319], ["Se", "2d", 0.5, 0, 0.5], ["Se", "4j", 0.5, 0, 0.1651]], "relaxed_in": "r²SCAN+rVV10", "starting_structure": "a calculated one from the Alexandria database"}, "ground_state": {"method": "r²SCAN+rVV10", "program": "our DFT code", "energy_above_hull_meV_per_atom": 76, "magnetic_order": "none"}, "notes_on_the_results": {"notes": ["Part of In 5p lies far down, among the s bands, which pull its lower mark down to −13.9 eV, and can pull its centre too, which comes out at −5.91 eV, so neither is given as a value.", "Part of Sn 5p lies far down, among the s bands, which pull its lower mark down to −12.8 eV, and can pull its centre too, which comes out at −4.59 eV, so neither is given as a value.", "Within 1.5 eV of the Fermi level the density of states, per eV and atom and averaged over about 0.1 eV, is highest (0.51) at the upper end of that range. Within 1.5 eV of the Fermi level it is lowest (0.033) at +0.75 eV."]}, "run_times": {"this_property": ["Our DFT code, r²SCAN+rVV10 single point with density of states (6 atoms, 9×9×9 k-mesh, 17×17×17 k-mesh for the density of states): 30 s on 16 vCPUs (AMD EPYC)."]}}